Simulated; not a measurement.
{"formula": "MgSnO3", "space_group": "R-3", "property": "Seebeck coefficient against doping and temperature", "of": {"carriers": "electrons"}, "method": {"name": "Boltzmann equation at a constant relaxation time, on r²SCAN's bands with spin–orbit coupling", "program": "The DFT code and BoltzTraP2 26.3.1", "known_error": "In our only tests with gaps over 1 eV in r²SCAN, on three oxides and TiCoSb, whose gaps reach 2.2 eV, it fell short of all 14 measured coefficients, typically by a third."}, "notes": ["BoltzTraP2 interpolated the bands from 226 k-points that symmetry leaves distinct, and misses further points near the edges by about 3 meV.", "Each mass is that of one parabolic band with as many electrons and the same conductivity or Seebeck coefficient.", "The values without an axis are for grains of all orientations side by side.", "While one sign of carrier conducts, the coefficient depends on how the relaxation time changes with energy, and not on its length. The second set of values has scattering in proportion to the density of states, which in doped crystals missed measurements by more, nearly always falling short, and sometimes had the wrong sign.", "The highest power factor is sought among the dopings of 10¹⁷ to 10²¹ per cm³ that give the coefficient the carriers' own sign, and leave the Fermi level within 0.5 eV of the gap.", "Doping only moves the Fermi level in the static crystal's bands, which is crude at 10²¹ per cm³. Phonon drag and polarons are left out, and whether the crystal can be so doped or so heated isn't calculated.", "The remaining notes are on the crystal's structure and ground state.", "The gap in r²SCAN is typically 20 to 30% too narrow, by our tests."], "caution": "Some of these results are doubtful; see the notes after them.", "structure": {"cell": {"a": 5.265, "c": 14.102}, "sites": [["Mg", "6c", 0, 0, 0.1435], ["Sn", "6c", 0, 0, 0.3523], ["O", "18f", 0.0056, 0.3031, 0.2512]], "relaxed_in": "r²SCAN", "starting_structure": "a calculated one from the Materials Project"}, "values": {"net_doping_per_cm3": [1e+18, 1e+19, 1e+20, 1e+21], "seebeck_coefficient_microvolt_per_K": {"300 K": [-348, -164, -46, null], "600 K": [-438, -245, -88, null], "900 K": [-492, -297, -124, null]}, "seebeck_coefficient_with_scattering_by_density_of_states_microvolt_per_K": {"300 K": [-299, -124, -26, null], "600 K": [-388, -198, -55, null], "900 K": [-440, -246, -82, null]}, "seebeck_coefficient_by_axis_microvolt_per_K": {"a": {"300 K": [-348, -164, -46, null], "600 K": [-438, -245, -89, null], "900 K": [-492, -297, -124, null]}, "c": {"300 K": [-348, -164, -46, null], "600 K": [-438, -245, -88, null], "900 K": [-492, -296, -124, null]}}, "conductivity_over_relaxation_time_1e18_per_ohm_m_s": {"300 K": [0.086, 0.85, 7.8, null], "600 K": [0.083, 0.82, 7.6, null], "900 K": [0.08, 0.79, 7.4, null]}, "conductivity_over_relaxation_time_by_axis_1e18_per_ohm_m_s": {"a": {"300 K": [0.087, 0.86, 7.9, null], "600 K": [0.084, 0.83, 7.8, null], "900 K": [0.081, 0.81, 7.6, null]}, "c": {"300 K": [0.083, 0.82, 7.5, null], "600 K": [0.08, 0.79, 7.3, null], "900 K": [0.077, 0.76, 7.2, null]}}, "fermi_level_above_the_conduction_band_bottom_eV": {"300 K": [-0.04, 0.04, 0.23, null], "600 K": [-0.13, 0.0, 0.22, null], "900 K": [-0.25, -0.06, 0.2, null]}, "conductivity_mass_in_electron_masses": {"300 K": [0.33, 0.33, 0.36, null], "600 K": [0.34, 0.34, 0.37, null], "900 K": [0.35, 0.36, 0.38, null]}, "seebeck_mass_in_electron_masses": {"300 K": [0.32, 0.32, 0.33, null], "600 K": [0.33, 0.33, 0.34, null], "900 K": [0.33, 0.33, 0.34, null]}, "highest_power_factor_over_relaxation_time_1e10_W_per_m_K2_s": {"300 K": 2.3, "600 K": 6.4, "900 K": 12}, "doping_at_that_power_factor_per_cm3": {"300 K": 2e+19, "600 K": 4e+19, "900 K": 9e+19}, "seebeck_coefficient_at_that_power_factor_microvolt_per_K": {"300 K": -130, "600 K": -135, "900 K": -134}, "gap_of_these_bands_eV": 3.53}, "ground_state": {"method": "r²SCAN", "program": "dft", "energy_above_hull_meV_per_atom": 9, "magnetic_order": "none"}, "notes_on_the_results": {"notes": ["The bands have a gap of 3.53 eV, against a gap of 3.53 eV without spin–orbit coupling.", "Within 0.3 eV of their bottom, the conduction bands have minima at Γ (one valley).", "A null Seebeck coefficient at one doping is where the Fermi level would lie over 0.5 eV beyond the gap, which wasn't calculated."]}, "run_times": {"this_property": ["r²SCAN+SOC single point with band energies, 3 runs (10 atoms, 98 k-points): from 6 s (bands at 28 k-points) to 15 s (bands at 178 k-points) on 16 vCPUs (AMD EPYC), summing to 29 s.", "BoltzTraP2, band interpolation and Boltzmann transport (10 atoms, 10 bands, 226 irreducible k-points): 12 s on 4 vCPUs (Intel Xeon).", "BoltzTraP2, band interpolation and search for valleys (10 atoms, 10 bands, 226 irreducible k-points): 4 s on 4 vCPUs (Intel Xeon).", "Together these used 8.8 vCPU-minutes."]}}